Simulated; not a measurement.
{"formula": "BiCd4O(BO3)3", "space_group": "Cm", "property": "relaxed structure and formation energy", "method": {"name": "r²SCAN", "program": "dft", "known_error": "On oxides and halides in our tests, it missed measured formation enthalpies by 0.07 eV per atom and volumes by 1% on average. Its competing phases and elements may have used any of our builds. Put on one zero, their energies agreed within 0.13 meV per atom in nine of ten, but about one magnetic run in fifty ended in another state."}, "notes": ["A learned potential took the relaxation's first steps, and DFT finished it. No distortion of lower symmetry was looked for, except any that an order of spins or orbitals brings, so the crystal may be unstable against one.", "The values with spin–orbit coupling rest on a further run, with no atom moved. All the others leave it out. In our tests on four compounds of Pb, formation energies lay 0.12 eV per atom below measured enthalpies on average without the coupling, and 0.03 below with it.", "The hull is built from a list of measured and predicted phases of these elements, in the same method. Most of those were relaxed by a learned potential and then loosely by DFT, which in a few left the potential's cell as it was.", "Without spin–orbit coupling, which lowers free atoms of Tl, Pb, Bi and Po, the cohesive energy is too high.", "A label such as Cd1 counts that element's sites, in the structure's order.", "Our list of phases has no other structure of this formula, so none was compared."], "values": {"formation_energy_eV_per_atom": -1.868, "energy_above_hull_meV_per_atom": 3, "cohesive_energy_eV_per_atom": 4.84, "band_gap_eV": 2.72, "gap_is_direct": false, "least_direct_gap_eV": 3.33, "density_g_per_cm3": 6.42, "volume_Å3_per_atom": 12.22, "magnetic_order": "none", "formation_energy_with_spin_orbit_eV_per_atom": -1.837, "band_gap_with_spin_orbit_eV": 2.62, "least_direct_gap_with_spin_orbit_eV": 3.05, "dimensions_of_bonding": 3, "is_polar": true, "nearest_neighbours_Å": {"B–O": 1.37, "Cd–O": 2.25, "Bi–O": 2.3}, "neighbours": {"Bi": "6 O at 2.30 to 2.46 Å [BiO₆ octahedron, angles 75 to 105°]", "Cd1": "6 O at 2.25 to 2.36 Å [CdO₆ octahedron, angles 79 to 100°]", "Cd2": "8 O (5 at 2.29 to 2.40 and 3 at 2.75 to 2.91 Å)", "B1 and B2": "3 O at 1.37 to 1.40 Å", "O1": "1 B at 1.38 Å, 2 Bi at 2.36 and 2.46 Å and 2 Cd at 2.91 Å", "O2": "2 Cd at 2.25 Å and 2 Bi at 2.30 and 2.31 Å", "O3": "1 B at 1.40 Å, 2 Cd at 2.30 and 2.31 Å and 1 Bi at 2.43 Å", "O4 and O6": "1 B at 1.37 to 1.38 Å and 3 Cd at 2.29 to 2.40 Å", "O5": "1 B at 1.37 Å and 4 Cd (2 at 2.26 to 2.31 and 2 at 2.75 to 2.81 Å)"}, "shortest_distances_of_other_pairs_Å": {"Cd–B": 2.74, "Cd–Cd": 3.49, "Bi–Bi": 3.53, "Bi–Cd": 3.76}, "lowest_mixture_of_other_formulas": [{"formula": "Cd3(BO3)2", "space_group": "Pnnm", "share_of_atoms": 0.794, "formation_energy_eV_per_atom": -1.921, "structure_is_from": "the Materials Project"}, {"formula": "Bi4O3(BO3)2", "space_group": "P2_1/c", "share_of_atoms": 0.167, "formation_energy_eV_per_atom": -1.764, "structure_is_from": "the Materials Project"}, {"formula": "Bi2CdO4", "space_group": "I4_1/amd", "share_of_atoms": 0.039, "formation_energy_eV_per_atom": -1.282, "structure_is_from": "the Materials Project"}], "energy_above_that_mixture_meV_per_atom": 3}, "measured": ["Measured at an unlisted temperature: a = 8.044 Å, b = 15.913 Å, c = 3.489 Å and β = 100.08° (Zhang et al., Journal of the American Chemical Society, 2010; COD 4101859). The relaxed volume is 0.1% larger. In the measured cell, the relaxed fractional coordinates put every atom within 0.10 Å of its measured place.", "Measured: volume 12.21 Å³/atom (293 K, diffraction)."], "structure": {"cell": {"a": 8.003, "b": 15.795, "c": 3.533, "beta": 99.86}, "sites": [["Bi", "2a", 0.0052, 0, -0.0053], ["Cd", "4b", 0.1482, 0.3854, 0.3417], ["Cd", "4b", 0.272, 0.1814, 0.6478], ["B", "2a", 0.3859, 0, 0.719], ["B", "4b", 0.4583, 0.3012, 0.0948], ["O", "2a", 0.213, 0, 0.5936], ["O", "2a", 0.8183, 0, 0.4242], ["O", "4b", 0.098, 0.1464, 0.0827], ["O", "4b", 0.3008, 0.3229, 0.898], ["O", "4b", 0.4785, 0.2298, 0.3165], ["O", "4b", 0.4696, 0.0763, 0.7789]], "relaxed_in": "r²SCAN", "before_relaxation": {"source": "a measured one from the Crystallography Open Database", "space_group": "Cm", "cell": {"a": 8.044, "b": 15.913, "c": 3.489, "beta": 100.08}, "sites": [["Bi", "2a", 0, 0, 0], ["Cd", "4b", 0.15, 0.3846, 0.3371], ["Cd", "4b", 0.27, 0.1755, 0.6521], ["B", "2a", 0.3939, 0, 0.7373], ["B", "4b", 0.4539, 0.3022, 0.0803], ["O", "2a", 0.2129, 0, 0.5963], ["O", "2a", 0.8216, 0, 0.4273], ["O", "4b", 0.0937, 0.1478, 0.0863], ["O", "4b", 0.3009, 0.3247, 0.8953], ["O", "4b", 0.4719, 0.2276, 0.2933], ["O", "4b", 0.4732, 0.0736, 0.7673]]}}, "notes_on_the_results": {"notes": ["Through its 6 O, Bi shares edges with 2 Bi and 4 Cd, and corners with 4 Cd and 4 B. Through its 6 O, Cd1 shares edges with 5 Cd, and corners with 2 Bi, 2 Cd (Cd–O–Cd 107 to 127°) and 5 B. Through its 8 O, Cd2 shares edges with 2 Bi, 5 Cd and 3 B, and corners with 6 Cd and 2 B. Through its 3 O, B1 shares edges with 2 Cd, and corners with 2 Bi and 4 Cd. Through its 3 O, B2 shares edges with 2 Cd, and corners with 1 Bi and 5 Cd.", "The formation energy is relative to rhombohedral Bi, hcp Cd, α-rhombohedral B and O₂ molecules.", "The relaxed crystal is itself among the listed phases, one from the Materials Project, and the Materials Project or the COD lists a sample in its space group.", "No moments survive from a start with parallel spins.", "The band gap is indirect, from a point near k = (0.74, 0, −0.36) to Γ. The least direct gap lies at the zone-boundary point k = (0.5, 0.5, 0). Here k is in the reciprocal axes of the conventional cell.", "Without spin–orbit coupling, a wide gap in r²SCAN of an oxide of Bi is typically within about 10% of the measured edge of absorption."]}, "run_times": {"relaxation_and_ground_state": ["r²SCAN single point, 3 runs (18 atoms): from 12 s (32 k-points) to 2.1 min (192 k-points) on 4 vCPUs, summing to 2.8 min.", "r²SCAN relaxation (18 atoms, 48 k-points, 7 steps): 19 s on 4 vCPUs (AMD EPYC 9R45).", "r²SCAN single point with band energies, 3 runs (18 atoms, 48 k-points): from 13 s (bands at 15 k-points) to 49 s (bands at 97 k-points) on 4 vCPUs, summing to 85 s.", "r²SCAN+SOC single point with band energies (18 atoms, 32 k-points, bands at 11 k-points): 47 s on 4 vCPUs (AMD EPYC 9R45).", "Together these used 21 vCPU-minutes."]}}